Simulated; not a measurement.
{"formula": "Ba2CeSbO6", "space_group": "C2/m", "property": "relaxed structure and formation energy", "method": {"name": "r²SCAN+U (U = 1 eV on Ce)", "program": "dft", "known_error": "On oxides and halides of Ce and uranium in our tests, it missed measured formation enthalpies by 0.04 eV per atom on average."}, "notes": ["The values with spin–orbit coupling rest on a further run, with no atom moved and the spins started along c. All the others leave it out.", "The hull is built from a list of measured and predicted phases of these elements, in the same method. Most of those were relaxed by a learned potential and then loosely by DFT, which in a few left the potential's cell as it was.", "The energies of the metals with a U, and of O₂, F₂ and Cl₂, each have a shift that is fitted to measured formation enthalpies.", "A label such as O1 counts that element's sites, in the structure's order.", "The formation energy is relative to bcc Ba, Ce's fitted energy, rhombohedral Sb and O₂'s fitted energy.", "The electrons with a U may settle in several states, and this is the lowest that a search found in this cell. The moment on Ce is the spin alone, without the orbital moment, which opposes the spin and is usually larger.", "The formation energy isn't corrected for spin–orbit coupling.", "In our tests on UO₂, CeO₂ and CeF₃, the gap in r²SCAN+U was about 1 to 3 eV too narrow (against the measured gaps in Chen and Kaltsoyannis, J. Phys. Chem. C 126, 11426, 2022; Lukens et al., Chemical Science, 2023; and Itoh et al., Journal of Luminescence, 2009).", "r²SCAN+U can choose the wrong magnetic order, or give one to a crystal that really has none."], "caution": "Some of these results are doubtful; see the notes after them.", "structure": {"cell": {"a": 10.518, "b": 6.073, "c": 6.116, "beta": 125.3}, "sites": [["Ba", "4i", 0.2487, 0, 0.746], ["Ce", "2a", 0, 0, 0], ["Sb", "2d", 0, 0.5, 0.5], ["O", "4i", 0.2704, 0, 0.2189], ["O", "8j", 0.0271, 0.2681, 0.2985]], "relaxed_in": "r²SCAN+U (U = 1 eV on Ce)", "before_relaxation": {"source": "a calculated one from the Open Quantum Materials Database", "space_group": "C2/m", "cell": {"a": 10.544, "b": 6.093, "c": 6.148, "beta": 125.24}, "sites": [["Ba", "4i", 0.2483, 0, 0.7436], ["Ce", "2a", 0, 0, 0], ["Sb", "2d", 0, 0.5, 0.5], ["O", "4i", 0.271, 0, 0.2079], ["O", "8j", 0.0339, 0.2679, 0.3058]]}}, "values": {"formation_energy_eV_per_atom": -2.971, "energy_above_hull_meV_per_atom": 0, "band_gap_eV": 1.74, "gap_is_direct": true, "least_direct_gap_eV": 1.74, "density_g_per_cm3": 6.59, "volume_Å3_per_atom": 15.94, "magnetic_order": "ferromagnetic", "kind_of_order_is_decided_in_this_method": false, "net_moment_μB_per_formula_unit": 1.0, "band_gap_with_spin_orbit_eV": 1.7, "dimensions_of_bonding": 3, "is_polar": false, "nearest_neighbours_Å": {"Sb–O": 2.0, "Ce–O": 2.34, "Ba–O": 2.77}, "neighbours": {"Ba": "12 O at 2.77 to 3.36 Å [distorted BaO₁₂ cuboctahedron]", "Ce": "6 O at 2.34 Å [CeO₆ octahedron]", "Sb": "6 O at 2.00 Å [SbO₆ octahedron]", "O1": "1 Sb at 2.00 Å, 1 Ce at 2.34 Å and 4 Ba (1 at 2.77, 2 at 3.06 and 1 at 3.36 Å)", "O2": "1 Sb at 2.00 Å, 1 Ce at 2.34 Å and 4 Ba at 2.86 to 3.25 Å"}, "shortest_distances_of_other_pairs_Å": {"Ba–Sb": 3.71, "Ba–Ce": 3.72}, "lowest_mixture_of_other_formulas": [{"formula": "Ba8Ce3Sb4O24", "space_group": "I4/mmm", "share_of_atoms": 0.487, "formation_energy_eV_per_atom": -2.888, "structure_is_from": "the Materials Project"}, {"formula": "BaCeO3", "space_group": "Pnma", "share_of_atoms": 0.25, "formation_energy_eV_per_atom": -3.486, "structure_is_from": "the Materials Project"}, {"formula": "Ba2Sb2O5", "space_group": "Pnma", "share_of_atoms": 0.225, "formation_energy_eV_per_atom": -2.358, "structure_is_from": "the Materials Project"}, {"formula": "CeO2", "space_group": "Fm-3m", "share_of_atoms": 0.037, "formation_energy_eV_per_atom": -3.768, "structure_is_from": "the Materials Project"}], "energy_above_that_mixture_meV_per_atom": -20}, "notes_on_the_results": {"notes": ["DFT reaches this structure both by itself and after a learned potential has taken the relaxation's first steps. No distortion of lower symmetry was looked for, except any that an order of spins or orbitals brings, so the crystal may be unstable against one.", "Another state ties with parallel spins, which are shown by convention.", "The lowest orders that were compared lie within 1 meV per magnetic atom of each other, so in this method the crystal would order only below about 10 K, if at all, unless other pairs of spins couple more strongly.", "Through its 12 O, Ba shares faces with 6 Ba, 4 Ce and 4 Sb, and corners with 12 Ba. Through its 6 O, Ce shares faces with 8 Ba, and corners with 6 Sb. Through its 6 O, Sb shares faces with 8 Ba, and corners with 6 Ce.", "Another structure of this formula, one built by analogy with a form of Ba₂NdSbO₆, in space group R-3, is level with the crystal, and has nearly the same volume.", "The magnetic order is undecided, since the lowest states are too close to rank with confidence.", "Occupations of the f shells' natural orbitals, out of 1 for each spin, with U = 1 eV on Ce: Ce, majority 0.99, 0.04 × 3, 0.01 × 3 and minority 0.03 × 3, 0.01 × 3, 0.00.", "The band gap is direct, at the zone-boundary point k = (1, 0, 0). Both edges of the gap belong to the majority spin. The valence bands are as high at Γ, to within 0.01 eV. Here k is in the reciprocal axes of the conventional cell."]}, "run_times": {"relaxation_and_ground_state": ["r²SCAN+U single point, 12 runs: from 9 s (10 atoms, 3×3×3 k-mesh, spin-polarised, light settings) to 42 s (20 atoms, 36 k-points, spin-polarised, light settings) on 4 vCPUs (AMD EPYC), summing to 5.1 min.", "r²SCAN+U single point, 4 runs (spin-polarised): from 16 s (20 atoms, 32 k-points, light settings) to 68 s (20 atoms, 108 k-points) on 16 vCPUs (AMD EPYC), summing to 2.1 min.", "r²SCAN+U search for the lowest filling of the orbitals, 3 runs (10 atoms, 16 k-points, spin-polarised, light settings): 8 to 12 s each on 4 vCPUs (AMD EPYC), summing to 31 s.", "r²SCAN+U relaxation, 2 runs (10 atoms, spin-polarised, 6 steps): 36 s (48 k-points) and 45 s (4×4×4 k-mesh) on 16 vCPUs (AMD EPYC).", "r²SCAN+U single point with band energies, 2 runs (10 atoms, 6×6×6 k-mesh, spin-polarised): 20 s (bands at 45 k-points) and 21 s (bands at 134 k-points) on 16 vCPUs (AMD EPYC).", "r²SCAN+U single point with band energies (10 atoms, 48 k-points, bands at 12 k-points, spin-polarised): 22 s on 4 vCPUs (AMD EPYC).", "r²SCAN+U+SOC single point with band energies (10 atoms, 48 k-points, bands at 12 k-points): 24 s on 16 vCPUs (AMD EPYC).", "Together these used 96 vCPU-minutes."]}}